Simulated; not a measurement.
{"formula": "Tb7RhBr12", "space_group": "R-3", "property": "electric field gradients and quadrupole couplings", "method": {"name": "r²SCAN+rVV10", "program": "our DFT code", "known_error": "In our tests on 74 crystals, 83 quadrupole couplings of various elements lay typically 10% from the measured ones, and within 25% four times in five, though small ones can be far off."}, "notes": ["The gradients are for atoms at rest. Vzz is the tensor's principal value of largest size. A coupling is the size of eQVzz/h, for the isotope's tabulated quadrupole moment Q (Stone, IAEA, INDC(NDS)-0833, 2021). A site's number counts its element's sites in the structure's order.", "Any hyperfine field from the 4f moments of Tb is left out.", "The remaining notes are on the crystal's structure and ground state.", "Tb is calculated as trivalent, with its 4f electrons held in the core, so their moment and levels are left out. Its PAW file is pslibrary's, regenerated with an added f projector that was set by agreement with VASP."], "caution": "Some of these results are doubtful; see the notes after them.", "values": {"sites": {"Tb1": {"Vzz_1e21_V_per_m2": null}, "Tb2": {"Vzz_1e21_V_per_m2": null}, "Rh": {"Vzz_1e21_V_per_m2": 1.13, "asymmetry": 0.0}, "Br1": {"Vzz_1e21_V_per_m2": -9.4, "asymmetry": 0.93, "Vzz_axis": "at 88° to its shortest bond (to Tb)", "isotope": "79Br", "quadrupole_coupling_size_MHz": 70.2, "highest_NQR_line_MHz": 39.8}, "Br2": {"Vzz_1e21_V_per_m2": 3.85, "asymmetry": 0.26, "Vzz_axis": "towards a neighbouring Tb", "isotope": "79Br", "quadrupole_coupling_size_MHz": 28.7, "highest_NQR_line_MHz": 14.5}}}, "structure": {"cell": {"a": 14.581, "c": 10.064}, "sites": [["Tb", "3a", 0, 0, 0], ["Tb", "18f", 0.0455, 0.1673, 0.3505], ["Rh", "3b", 0, 0, 0.5], ["Br", "18f", 0.0187, 0.5877, 0.1612], ["Br", "18f", 0.0495, 0.1798, 0.8434]], "relaxed_in": "r²SCAN+rVV10", "starting_structure": "a calculated one from the Materials Project"}, "ground_state": {"method": "r²SCAN+rVV10", "program": "our DFT code", "energy_above_hull_meV_per_atom": 7, "magnetic_order_without_4f_moments": "none"}, "notes_on_the_results": {"notes": ["In 10²¹ V/m², Vzz comes out as +1.47 (asymmetry 0.00) at Tb1 and −15.1 (asymmetry 0.23) at Tb2. That isn't given as a value, since the 4f electrons are frozen as a round shell, which leaves out their own gradient.", "By Löwdin's projections, Br1's p orbital along the axis of Vzz holds 1.87 electrons, and the two across it 1.77 each on average; Br2's p orbital along the axis of Vzz holds 1.76 electrons, and the two across it 1.79 each on average. These counts move charge from anions to cations, so they compare only between sites with like neighbours, and to about 0.03 electron. In our tests an imbalance of under 0.2 electron followed the gradient poorly.", "Where the asymmetry is near 1, Vzz's sign and axis say little.", "The remaining notes are on the crystal's structure and ground state.", "In r²SCAN+rVV10, a gap as narrow as this crystal's is often half the real one, or less."]}, "run_times": {"this_property": ["Our DFT code, r²SCAN+rVV10 single point with electric field gradients (20 atoms, 4×4×4 k-mesh): 14 s on 16 vCPUs (AMD EPYC).", "Our DFT code, r²SCAN+rVV10 single point (20 atoms, 4×4×4 k-mesh): 20 s on 16 vCPUs (AMD EPYC).", "Together these used 9.1 vCPU-minutes."]}}